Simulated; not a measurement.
{"formula": "BaAg2BiF8", "space_group": "Pmn2_1", "property": "band gap", "method": {"name": "HSE06, without phonons or spin–orbit coupling", "program": "dft", "known_error": "In our tests HSE06 and r²SCAN disagreed on which magnets are half-metals, as on Co₂MnSi and Co₂FeSi, and we have no test of one spin's gap against measurement."}, "notes": ["HSE06 exaggerates a metal's splitting of the spins, and can make a half-metal of one that really has no such gap, or no moments.", "The calculation keeps the crystal's symmetry, so it could miss a gap that needs orbitals or charges to order, or atoms to pair.", "The remaining notes are on the crystal's structure and ground state.", "Without a U, r²SCAN can turn an insulating oxide or halide with moments into a metal.", "r²SCAN can give a metal moments that are too large, or that the real one lacks, and can choose the wrong order."], "values": {"band_gap_eV": 0.0, "gap_of_one_spin_eV": 4.91, "sizes_of_the_largest_moments_within_atomic_spheres_μB": {"Ag": 0.54}}, "structure": {"cell": {"a": 5.746, "b": 5.702, "c": 11.814}, "sites": [["Ag", "2a", 0, 0.2112, 0], ["Ag", "2a", 0, 0.7173, 0.2523], ["Ba", "2a", 0, 0.2937, 0.5006], ["Bi", "2a", 0, 0.7914, 0.7497], ["F", "4b", 0.2319, 0.9882, 0.8848], ["F", "4b", 0.2403, 0.5029, 0.8418], ["F", "4b", 0.2415, 0.6053, 0.6138], ["F", "4b", 0.2422, 0.0715, 0.6586]], "relaxed_in": "r²SCAN", "starting_structure": "a calculated one from the Alexandria database"}, "ground_state": {"method": "r²SCAN", "program": "dft", "energy_above_hull_meV_per_atom": 56, "band_gap_eV": 0.0, "band_gap_with_spin_orbit_eV": 0.0, "magnetic_order": "ferromagnetic"}, "notes_on_the_results": {"notes": ["It is a half-metal in HSE06: the majority spin has a gap of 4.91 eV, with the Fermi level about 0.5 eV above the gap's lower edge.", "In r²SCAN it is a half-metal too.", "The remaining notes are on the crystal's structure and ground state.", "The crystal's relaxation began in space group I-4m2 with 12 atoms in the primitive cell, and didn't keep that symmetry.", "The ground state's Fermi level lies about 0.2 eV above a gap of about 0.3 eV, with 2 electrons between them for every 24 atoms, and about 0.1 eV below a gap of about 3.6 eV, with 2 holes between them for every 24 atoms."]}, "run_times": {"this_property": ["HSE06 single point with band energies, 2 runs (24 atoms, 75 k-points, bands at 9 k-points, spin-polarised): 1.9 min each on 32 vCPUs (AMD EPYC).", "PBEsol+U single point, 2 runs (24 atoms, 8 k-points, spin-polarised): 13 to 19 s each on 4 vCPUs (AMD EPYC).", "PBEsol+U search for the lowest filling of the orbitals (24 atoms, 8 k-points, spin-polarised, light settings): 39 s on 4 vCPUs (AMD EPYC).", "Together these used 2.1 vCPU-hours."]}}